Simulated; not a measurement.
{"formula": "InCrUO6", "space_group": "P-31c", "property": "magnetic ground state among collinear orders", "method": {"name": "r²SCAN+U (U = 1 eV on Cr and 1 eV on uranium)", "program": "dft", "known_error": "On oxides and halides with a U in our tests, it told rightly whether a magnet has a net moment or is an antiferromagnet in 158 of 184, missed measured ordered moments by 0.3 μB on average, and gave an order to 10 of 11 that really have none."}, "notes": ["The moments are spins alone, and a site's is that within a sphere whose radius is about 0.4 of its atom's shortest bond.", "The values with spin–orbit coupling rest on a further run, with no atom moved and the spins started along c. All the others leave it out.", "In our tests on oxides, the gap in r²SCAN with a U missed measured ones by 0.5 eV on average, and was about as often too wide as too narrow.", "With spin–orbit coupling a gap in r²SCAN+U is usually too narrow, so it needn't be nearer the real one than the gap without."], "caution": "Some of these results are doubtful; see the notes after them.", "values": {"magnetic_order": "ferromagnetic", "kind_of_order_is_decided_in_this_method": true, "net_moment_μB_per_formula_unit": 3.0, "magnetisation_T": 0.32, "site_moments_μB": {"Cr": 2.41, "U": 0.11}, "with_spin_orbit": {"sizes_of_spin_moments_μB": {"Cr": 2.41}, "net_spin_moment_μB_per_formula_unit": 2.99}, "without_it_on_the_same_k_points": {"sizes_of_spin_moments_μB": {"Cr": 2.41}, "net_spin_moment_μB_per_formula_unit": 3.0}, "list_of_orders": [{"order": "parallel spins", "energy_meV_per_magnetic_atom": 0}, {"order": "spins opposed in none of the Cr–Cr pairs at 5.21 Å and half at 5.52 Å", "energy_meV_per_magnetic_atom": 0.5}, {"order": "spins opposed in none of the Cr–Cr pairs at 5.21 Å and all at 5.52 Å", "energy_meV_per_magnetic_atom": 1.0}, {"order": "spins opposed in 2/3 of the Cr–Cr pairs at 5.21 Å and 2/3 at 5.52 Å", "energy_meV_per_magnetic_atom": 2.6}]}, "structure": {"cell": {"a": 5.21, "c": 9.268}, "sites": [["In", "2c", "1/3", "2/3", 0.25], ["Cr", "2d", "2/3", "1/3", 0.25], ["U", "2b", 0, 0, 0], ["O", "12i", 0.0247, 0.3436, 0.6291]], "relaxed_in": "r²SCAN+U (U = 1 eV on Cr and 1 eV on uranium)", "starting_structure": "a calculated one from the Alexandria database"}, "ground_state": {"method": "r²SCAN+U", "program": "dft", "energy_above_hull_meV_per_atom": 42}, "notes_on_the_results": {"notes": ["By their coarse meshes of k-points, the list's energies can be several meV off.", "This is the lowest state found from seven collinear starts. The list's distances and energies, per Cr, are from rougher runs with fewer k-points, on the structure relaxed from parallel spins. With the full k-points, and relaxed only where that promised a gain, the best other state lies 0.5 meV per Cr higher. The list leaves out further states, from +3.6 up."]}}